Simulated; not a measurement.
{"formula": "Ti3Ir2Pt", "space_group": "Cmmm", "property": "relaxed structure and formation energy", "method": {"name": "r²SCAN", "program": "dft", "known_error": "On alloys and other crystals with few anions or none in our tests, it missed measured formation enthalpies by 0.05 eV per atom and volumes by 1.5% on average. Its competing phases and elements may have used any of our builds. Put on one zero, their energies agreed within 0.13 meV per atom in nine of ten, but about one magnetic run in fifty ended in another state."}, "notes": ["A learned potential took the relaxation's first steps, and DFT finished it. No distortion of lower symmetry was looked for, except any that an order of spins or orbitals brings, so the crystal may be unstable against one.", "The values with spin–orbit coupling rest on a further run, with no atom moved and the spins started along c. All the others leave it out.", "The hull is built from a list of measured and predicted phases of these elements, in the same method. Most of those were relaxed by a learned potential and then loosely by DFT, which in a few left the potential's cell as it was.", "In our tests the cohesive energies of 22 transition metals missed by 0.4 eV per atom on average, and a compound carries its elements' errors in proportion.", "The states at the Fermi level are averaged over about 0.1 eV.", "A label such as Ti1 counts that element's sites, in the structure's order.", "The formation energy is relative to ω-Ti (lower in r²SCAN than its usual form), fcc Ir and fcc Pt.", "Our list of phases has no other structure of this formula, so none was compared."], "caution": "Some of these results are doubtful; see the notes after them.", "structure": {"cell": {"a": 4.078, "b": 12.209, "c": 3.622}, "sites": [["Ti", "2a", 0, 0, 0], ["Ti", "4i", 0, 0.3313, 0], ["Ir", "4j", 0, 0.1658, 0.5], ["Pt", "2c", 0.5, 0, 0.5]], "relaxed_in": "r²SCAN", "before_relaxation": {"source": "a calculated one from the Alexandria database", "space_group": "Cmmm", "cell": {"a": 4.097, "b": 12.266, "c": 3.635}, "sites": [["Ti", "2a", 0, 0, 0], ["Ti", "4i", 0, 0.332, 0], ["Ir", "4j", 0, 0.1656, 0.5], ["Pt", "2c", 0.5, 0, 0.5]]}}, "values": {"formation_energy_eV_per_atom": -0.935, "energy_above_hull_meV_per_atom": 38, "cohesive_energy_eV_per_atom": 6.6, "band_gap_eV": 0.0, "states_at_fermi_level_per_eV_per_atom": 0.79, "unenhanced_sommerfeld_coefficient_mJ_per_K2_per_mol_of_atoms": 1.87, "density_g_per_cm3": 13.32, "volume_Å3_per_atom": 15.03, "magnetic_order": "antiferromagnetic", "kind_of_order_is_decided_in_this_method": true, "net_moment_μB_per_formula_unit": 0.0, "formation_energy_with_spin_orbit_eV_per_atom": -0.927, "band_gap_with_spin_orbit_eV": 0.0, "states_at_fermi_level_with_spin_orbit_per_eV_per_atom": 0.81, "dimensions_of_bonding": 3, "is_polar": false, "nearest_neighbours_Å": {"Ti–Ir": 2.71, "Ti–Pt": 2.73}, "neighbours": {"Ti1": "4 Ir at 2.72 Å, 4 Pt at 2.73 Å and 4 Ti at 2.90 Å [cuboctahedron]", "Ti2": "6 Ir (2 at 2.71 and 4 at 2.73 Å), 2 Pt at 2.74 Å and 4 Ti (2 at 2.84 and 2 at 2.90 Å) [cuboctahedron]", "Ir": "8 Ti (2 at 2.71, 2 at 2.72 and 4 at 2.73 Å), 2 Pt at 2.87 Å and 2 Ir at 2.90 Å [cuboctahedron]", "Pt": "8 Ti (4 at 2.73 and 4 at 2.74 Å) and 4 Ir at 2.87 Å [cuboctahedron]"}, "shortest_distances_of_other_pairs_Å": {"Pt–Pt": 3.62}, "lowest_mixture_of_other_formulas": [{"formula": "TiIr", "space_group": "Cmmm", "share_of_atoms": 0.667, "formation_energy_eV_per_atom": -0.957, "structure_is_from": "OQMD"}, {"formula": "TiPt", "space_group": "P2_1/m", "share_of_atoms": 0.333, "formation_energy_eV_per_atom": -1.005, "structure_is_by_analogy": true}], "energy_above_that_mixture_meV_per_atom": 38}, "notes_on_the_results": {"notes": ["DFT often gives a metal weak moments that the real one lacks, so this one's may not be real."]}, "run_times": {"relaxation_and_ground_state": ["The learned potential PET-MAD, first guess at the structure, which DFT may not use (6 atoms): 14 s on 4 vCPUs (AMD EPYC).", "r²SCAN single point, 14 runs: from 8 s (6 atoms, 96 k-points, spin-polarised) to 53 s (6 atoms, 972 k-points, spin-polarised) on 4 vCPUs, summing to 5.7 min.", "r²SCAN single point, 5 runs (12 atoms, spin-polarised): from 9 s (192 k-points, light settings) to 16 s (168 k-points, light settings) on 16 vCPUs (AMD EPYC), summing to 65 s.", "r²SCAN relaxation, 4 runs (spin-polarised): from 10 s (6 atoms, 378 k-points, 5 steps) to 33 s (12 atoms, 480 k-points, 4 steps) on 16 vCPUs (AMD EPYC), summing to 72 s.", "r²SCAN single point with band energies (12 atoms, 480 k-points, bands at 204 k-points, spin-polarised): 50 s on 16 vCPUs (Intel Xeon).", "r²SCAN single point with density of states (12 atoms, 96 k-points, 768-point k-mesh for the density of states, spin-polarised): 17 s on 16 vCPUs (AMD EPYC).", "r²SCAN+SOC single point with density of states (12 atoms, 96 k-points, 768-point k-mesh for the density of states): 52 s on 16 vCPUs (AMD EPYC).", "Together these used 92 vCPU-minutes."]}}